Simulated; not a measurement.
{"formula": "K2MgPu3O12", "space_group": "P-1", "property": "band gap", "method": {"name": "HSE06, without phonons or spin–orbit coupling", "program": "dft", "known_error": "We have no test on such magnets, and in our tests on four magnetic dioxides of actinides HSE06 missed the measured gap by 0.3 eV on average."}, "notes": ["Spin–orbit coupling, which is left out, splits a partly filled f shell, and may change this gap markedly.", "Coordinates of k are in the reciprocal axes of the conventional cell.", "The remaining notes are on the crystal's structure and ground state.", "A partly filled 5f shell has several states in r²SCAN, and a calculation can end in one that is up to 0.1 eV per atom above the lowest, with another gap and another ranking of the magnetic orders. An order of the 5f electrons can distort a crystal far more here than it really does: in our tests it strained a cubic one by 3.5%.", "r²SCAN puts the filled 5f levels of plutonium too high and the empty ones too low, so the real gap may be much wider than r²SCAN's, as it was by 1.5 to 2 eV in our tests of three dioxides.", "r²SCAN can choose the wrong magnetic order, or give one to a crystal that really has none."], "caution": "The crystal's structure or ground state is in some doubt; see the notes after the results.", "values": {"band_gap_eV": 2.51, "gap_type": "direct", "valence_top_at": "zone-boundary point k = (0.5, 0.5, 0.5)", "conduction_bottom_at": "zone-boundary point k = (0.5, 0.5, 0.5)", "least_direct_gap_eV": 2.51, "band_gap_with_spin_orbit_eV": null}, "structure": {"cell": {"a": 7.266, "b": 7.371, "c": 7.44, "alpha": 64.36, "beta": 64.6, "gamma": 65.01}, "sites": [["K", "2i", 0.4971, 0.3321, 0.3096], ["Mg", "1a", 0, 0, 0], ["Pu", "1b", 0, 0, 0.5], ["Pu", "1c", 0, 0.5, 0], ["Pu", "1d", 0.5, 0, 0], ["O", "2i", 0.0491, 0.0632, 0.6861], ["O", "2i", 0.0696, 0.6632, 0.7011], ["O", "2i", 0.0735, 0.6826, 0.0497], ["O", "2i", 0.3023, 0.939, 0.3512], ["O", "2i", 0.318, 0.9526, 0.9234], ["O", "2i", 0.3362, 0.3148, 0.9402]], "relaxed_in": "r²SCAN", "starting_structure": "a calculated one from the Alexandria database"}, "ground_state": {"method": "r²SCAN", "program": "dft", "energy_above_hull_meV_per_atom": 69, "band_gap_eV": 0.92, "band_gap_with_spin_orbit_eV": 0.67, "magnetic_order": "ferrimagnetic"}, "notes_on_the_results": {"notes": ["Both edges belong to the majority spin.", "HSE06 with spin–orbit coupling isn't set up here for magnets. The change that the coupling makes in r²SCAN would leave a gap of 2.26 eV, but what it does to this partly filled shell there needn't hold in HSE06.", "The remaining notes are on the crystal's structure and ground state.", "The crystal's relaxation began in space group R-3m with 18 atoms in the primitive cell, and didn't keep that symmetry.", "The ground state's moments on plutonium are the spins alone, without the orbital moments that spin–orbit coupling brings. The real moments on plutonium, and their order, may be quite different, or they may vanish.", "Against the structure on which the magnetic orders were first compared, the lowest one's relaxation strains the crystal by up to 1.6% and shifts atoms by up to 0.80 Å."]}, "run_times": {"this_property": ["HSE06 single point with band energies, 2 runs (18 atoms, 3×3×3 k-mesh, bands at 9 k-points, spin-polarised): 17 to 21 min each on 16 vCPUs (Intel Xeon).", "PBEsol+U single point, 2 runs (18 atoms, 12 k-points, spin-polarised): 42 to 56 s each on 4 vCPUs (Intel Xeon).", "PBEsol+U search for the lowest filling of the orbitals (18 atoms, 12 k-points, spin-polarised, light settings): 1.9 min on 4 vCPUs (Intel Xeon).", "Together these used 10 vCPU-hours."]}}